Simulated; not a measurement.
{"formula": "RhSb2", "space_group": "P2_1/c", "property": "electronic permittivity and Born charges", "method": {"name": "HSE06 perturbation theory, with the ions held, on the structure from r²SCAN", "program": "dft", "known_error": "In our tests of HSE06 on 19 crystals without moments, the electronic permittivity was typically 2% from the measured one, and at worst 35% too low."}, "notes": ["The structure's stability wasn't tested in HSE06.", "The values leave out spin–orbit coupling."], "caution": "Some of these results are doubtful; see the notes after them.", "structure": {"cell": {"a": 6.661, "b": 6.606, "c": 6.738, "beta": 116.21}, "sites": [["Rh", "4e", 0.2288, -0.0001, 0.2133], ["Sb", "4e", 0.1552, 0.1378, 0.8252], ["Sb", "4e", 0.349, 0.6357, 0.1274]], "relaxed_in": "r²SCAN", "starting_structure": "a measured one from the Crystallography Open Database"}, "values": {"electronic_permittivity": null, "refractive_index": null, "principal_refractive_indices": null, "birefringence": null, "reflectance_below_the_gap": null, "electronic_polarisability_Å3_per_formula_unit": null, "electronic_permittivity_tensor": null, "born_charges_e": null}, "ground_state": {"method": "r²SCAN", "program": "dft", "energy_above_hull_meV_per_atom": 0, "magnetic_order": "none"}, "notes_on_the_results": {"notes": ["The numbers that follow are only as calculated, and are too unsure to count as results. The response to a field didn't converge with the k-points of our usual mesh, and no finer one was run. The DFT code puts the error of ε∞ at 1.5.", "Electronic permittivity ε∞, with the ions held: 26.98 along b, and from 25.38 to 26.08 in the plane of a and c, with a mean of 26.15. Well below the gap and above the vibrations, the mean gives a refractive index of 5.114, and the birefringence is 0.156.", "Born charges in e, as means over directions: Rh −5.59 (principal values −6.37, −5.69 and −4.69), Sb1 +3.07 (principal values +2.35, +3.23 and +3.62), Sb2 +2.52 (principal values +1.74, +2.64 and +3.17).", "Where the gap without exact exchange is narrow or closed, as it is here, HSE06's electronic permittivity can be far off.", "The remaining notes are on the crystal's structure and ground state.", "In r²SCAN, a gap as narrow as this crystal's is often half the real one, or less."]}, "run_times": {"this_property": ["HSE06 single point (12 atoms, 36 k-points): 28 s on 16 vCPUs (AMD EPYC).", "HSE06 DFPT permittivity and Born charges with their ground state (12 atoms, 36 k-points, 8×8×8 k-mesh for the field's response in a reduced basis, 3×3×3 k-mesh for the exact exchange in that response): 72 min on 32 vCPUs (Intel Xeon).", "Together these used 38 vCPU-hours."]}}